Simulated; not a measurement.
{"material": "amorphous SiO₂/largely crystalline HfO₂ with an oxide layer of Hg", "family": "dipole layers between amorphous silica and largely crystalline hafnia", "design": {"dopant": "Hg", "codopant": null, "share": 50}, "added_cations_1e14_per_cm2": {"Hg": 7.26}, "method": "Learned potentials made this structure. NEP89 quenched the two films, and PET-MAD relaxed them, and then, with every mass set to 25 u, melted the middle of the stack at 5000 K, held it at 3200 K for 4.5 ps, cooled it to 1400 K in 9 ps and then to 100 K, and relaxed it. r²SCAN at 500 eV (PAW, Γ point, dipole correction) then relaxed it for up to 12 steps, towards 0.12 eV/Å. Atoms tagged 0 stayed where the potentials put them, and those tagged 2 moved as one body. The undoped stacks' and crystalline oxides' values were calculated beforehand in the DFT code, with the same PAW files. A threshold shift is the vacuum step of a blank, which is the same stack with a layer of HfO₂, less this stack's.", "check_against_measurements": "This method missed its check: for six elements, differences between mean shifts were 0.32 V off, where 0.25 was allowed and predicting no change gives 0.44. That supports a large change's direction, and not its size. The other quantities are unchecked. No measured shift was compared for Hg.", "limits": "There is no silicon channel, gate metal or fixed charge, and the layer was put at the interface by hand. The potentials have no explicit long-range electrostatics. PET-MAD's energies favour large dipoles more than r²SCAN's do, so it probably exaggerates differences between layers. The slab's free faces can set its gap. The melt's height is fixed by an assumed volume for each oxide, which the added thickness mostly repeats.", "note": "This is one small glass. Its step scatters from glass to glass by 0.6 to 1.2 V, depending on the layer, so only the mean of many is a prediction. A state's shares are as the DFT code divides it among the atoms, and another division would give other shares.", "zero_of_the_shifts": "The blank only adds HfO₂ to HfO₂, which should shift nothing, yet its vacuum step lies 0.26 ± 0.05 V from that of the stack with no layer, for an unknown cause. So the zero of these shifts is unsure by about that much, and those from the blank were mostly more negative than the measured ones.", "r2SCAN": {"vacuum_step_hafnia_less_silica_eV": -1.595, "slab_gap_eV": 1.747, "highest_filled_state_shares": {"O": 0.73, "Si": 0.02, "Hf": 0.02, "Hg": 0.22}, "lowest_empty_state_shares": {"O": 0.49, "Si": 0.01, "Hf": 0.06, "Hg": 0.44}, "threshold_shift_V": 0.305, "largest_force_left_eV_per_angstrom": 0.495, "dopants": {"Hg": {"effective_coordination_number": 2.58, "oxygen_bond_angstrom": 2.096, "share_of_its_oxygens_on_Si": 0.39, "share_of_its_oxygens_on_Hf": 0.61}}, "Si_O_Si_bridges": 43, "oxygens_on_one_Si": 10, "O_O_bonds": 0}, "structure_from_the_learned_potentials": {"cell_angstrom": [10.5, 10.5, 29.0], "elements": "O O O Si O Si Si Si Si O O O Si O O Si O O Si O Si O O Si O Si O Si O Si O O O O O Si O O Si O Si O O O O O O Si O O O O O O O Si O Si Si Si Si O Si O O O O O Si O O O O Hf O Hf Hf O O O O O O O O O Hf Hf O O O Hf O Hf O O O O Hf O Hf O O O Hf O Hf Hf O O O O Hf Hf Hf O Hf Hf O Hf O O O Hf Hf Hf O O O Hf O Hf O O O O O O O O Hf O O O O O Hg O Hg O O Hg Hg O O Hg Hg Hg O Hg", "tags": "1010011110010111110000110000100011111101010100100001000111101011010101002212212212222111212111222221221121112122122111121111221212211121211112221111111111111111", "positions_angstrom": [[3.145, 5.318, 9.96], [8.64, 5.703, 7.549], [2.184, 9.78, 9.142], [5.654, 4.928, 6.739], [6.681, 10.021, 8.848], [5.968, 0.963, 9.145], [0.806, 4.258, 11.932], [2.124, 7.084, 12.182], [1.742, 4.881, 9.267], [6.353, 4.644, 8.185], [8.553, 8.902, 7.43], [1.487, 2.732, 12.242], [1.719, 0.686, 8.53], [8.534, 2.001, 11.573], [8.768, 7.446, 12.578], [8.963, 0.458, 11.171], [3.174, 3.989, 15.021], [10.479, 0.474, 11.771], [2.967, 1.622, 5.96], [2.766, 3.223, 5.65], [8.082, 9.222, 8.928], [2.188, 3.916, 8.018], [8.084, 7.996, 9.968], [1.294, 1.32, 11.365], [8.873, 7.211, 5.402], [7.969, 4.474, 8.395], [9.904, 9.843, 5.389], [2.728, 4.519, 6.603], [9.858, 4.359, 12.617], [0.227, 0.651, 5.93], [0.451, 7.987, 6.771], [4.494, 1.259, 5.467], [6.362, 3.708, 11.745], [9.042, 10.406, 9.633], [8.253, 4.273, 9.964], [2.75, 8.292, 9.443], [1.339, 1.645, 9.776], [6.267, 7.709, 11.736], [8.563, 2.838, 6.008], [2.538, 0.376, 11.721], [8.208, 5.837, 5.978], [6.967, 2.047, 9.733], [2.876, 1.287, 7.555], [4.742, 0.935, 10.252], [8.455, 3.114, 7.621], [5.592, 3.574, 5.873], [1.785, 5.465, 12.375], [9.53, 8.482, 6.217], [0.432, 0.506, 7.546], [6.58, 5.996, 5.931], [1.726, 0.815, 5.268], [1.835, 7.635, 10.633], [4.114, 5.325, 6.864], [0.811, 6.047, 8.557], [7.326, 1.817, 5.592], [7.796, 8.221, 11.588], [4.781, 9.725, 12.246], [4.155, 0.633, 11.786], [4.758, 8.24, 11.597], [1.43, 6.865, 7.305], [7.53, 3.069, 10.837], [1.761, 5.754, 6.154], [6.761, 6.453, 16.661], [0.7, 4.239, 10.319], [8.563, 4.352, 5.322], [3.768, 7.196, 12.331], [5.712, 1.647, 7.706], [4.27, 8.357, 10.028], [5.797, 2.002, 6.135], [7.982, 9.863, 11.892], [2.737, 7.598, 7.936], [9.898, 2.016, 5.626], [8.277, 2.982, 21.918], [9.751, 9.981, 23.303], [3.393, 1.22, 16.003], [9.753, 2.981, 23.303], [1.914, 8.231, 22.2], [7.047, 8.365, 20.086], [0.547, 4.729, 23.67], [3.027, 6.481, 21.915], [9.719, 8.816, 18.972], [5.748, 6.483, 21.721], [8.606, 1.232, 23.731], [3.354, 4.731, 23.729], [8.275, 6.484, 21.919], [8.595, 0.358, 17.001], [0.621, 3.044, 19.575], [4.708, 8.361, 17.124], [0.546, 8.232, 23.673], [9.466, 3.904, 19.169], [5.746, 9.981, 21.722], [5.248, 10.025, 19.675], [4.524, 7.887, 19.528], [2.902, 6.516, 19.453], [0.5, 2.98, 21.715], [5.795, 1.231, 23.678], [3.029, 2.981, 21.914], [8.606, 8.233, 23.732], [4.5, 2.98, 23.305], [1.838, 1.264, 20.034], [7.164, 1.232, 22.207], [3.353, 1.232, 23.728], [5.38, 6.38, 17.573], [4.494, 1.414, 19.637], [7.165, 4.732, 22.205], [7.003, 0.823, 20.033], [6.159, 6.526, 19.576], [0.811, 9.986, 19.538], [0.498, 9.98, 21.716], [9.804, 0.898, 19.354], [0.498, 6.482, 21.716], [8.607, 4.734, 23.73], [8.176, 10.183, 18.871], [7.162, 8.232, 22.208], [1.916, 4.729, 22.2], [0.899, 1.755, 14.873], [3.06, 1.38, 18.015], [2.801, 2.144, 14.42], [6.543, 7.88, 16.015], [4.498, 9.981, 23.306], [7.773, 6.281, 18.004], [1.205, 2.51, 17.706], [6.914, 4.742, 20.143], [8.391, 4.25, 17.602], [1.915, 1.232, 22.199], [9.751, 6.482, 23.303], [2.71, 6.888, 17.566], [5.795, 4.73, 23.675], [0.036, 9.664, 15.474], [4.498, 6.48, 23.305], [5.75, 2.98, 21.721], [5.35, 3.328, 19.471], [6.801, 3.185, 18.084], [4.017, 3.175, 17.926], [3.353, 8.231, 23.727], [1.825, 8.22, 20.082], [0.546, 1.232, 23.671], [3.961, 8.672, 15.407], [9.198, 2.894, 16.263], [1.751, 4.719, 19.983], [10.494, 1.075, 16.543], [3.026, 9.981, 21.916], [8.275, 9.982, 21.919], [5.794, 8.231, 23.68], [4.222, 1.75, 12.95], [6.284, 9.705, 17.972], [9.52, 3.686, 14.439], [10.32, 5.459, 16.849], [5.309, 3.44, 15.794], [1.3, 10.481, 17.66], [3.77, 9.936, 18.201], [9.65, 8.576, 13.995], [2.029, 9.11, 15.291], [7.134, 5.079, 15.894], [1.367, 7.921, 13.285], [6.802, 1.332, 16.176], [10.176, 7.17, 17.892], [1.854, 4.965, 16.354], [4.456, 5.192, 19.729], [4.73, 4.488, 10.856]]}, "structure_after_r2SCAN": {"cell_angstrom": [10.5, 10.5, 29.0], "elements": "O O O Si O Si Si Si Si O O O Si O O Si O O Si O Si O O Si O Si O Si O Si O O O O O Si O O Si O Si O O O O O O Si O O O O O O O Si O Si Si Si Si O Si O O O O O Si O O O O Hf O Hf Hf O O O O O O O O O Hf Hf O O O Hf O Hf O O O O Hf O Hf O O O Hf O Hf Hf O O O O Hf Hf Hf O Hf Hf O Hf O O O Hf Hf Hf O O O Hf O Hf O O O O O O O O Hf O O O O O Hg O Hg O O Hg Hg O O Hg Hg Hg O Hg", "tags": "1010011110010111110000110000100011111101010100100001000111101011010101002212212212222111212111222221221121112122122111121111221212211121211112221111111111111111", "positions_angstrom": [[3.154, 5.322, 9.95], [8.64, 5.703, 7.549], [2.188, 9.774, 9.154], [5.654, 4.928, 6.739], [6.681, 10.021, 8.848], [5.941, 0.938, 9.112], [0.841, 4.224, 11.863], [2.184, 7.014, 12.148], [1.759, 4.886, 9.246], [6.353, 4.644, 8.185], [8.553, 8.902, 7.43], [1.52, 2.73, 12.224], [1.719, 0.686, 8.53], [8.538, 2.003, 11.562], [8.838, 7.479, 12.582], [8.975, 0.46, 11.17], [3.587, 4.022, 14.709], [10.491, 0.473, 11.793], [2.967, 1.622, 5.96], [2.766, 3.223, 5.65], [8.082, 9.222, 8.928], [2.188, 3.916, 8.018], [8.118, 8.002, 9.973], [1.318, 1.307, 11.39], [8.873, 7.211, 5.402], [7.969, 4.474, 8.395], [9.904, 9.843, 5.389], [2.728, 4.519, 6.603], [9.869, 4.372, 12.501], [0.227, 0.651, 5.93], [0.451, 7.987, 6.771], [4.494, 1.259, 5.467], [6.395, 3.785, 11.769], [9.042, 10.416, 9.633], [8.244, 4.236, 9.957], [2.764, 8.285, 9.43], [1.355, 1.62, 9.8], [6.322, 7.661, 11.725], [8.563, 2.838, 6.008], [2.581, 0.384, 11.77], [8.208, 5.837, 5.978], [6.832, 2.025, 9.84], [2.876, 1.287, 7.555], [4.624, 0.795, 10.06], [8.455, 3.114, 7.621], [5.592, 3.574, 5.873], [1.834, 5.403, 12.351], [9.53, 8.482, 6.217], [0.432, 0.506, 7.546], [6.58, 5.996, 5.931], [1.726, 0.815, 5.268], [1.866, 7.628, 10.642], [4.114, 5.325, 6.864], [0.811, 6.047, 8.557], [7.326, 1.817, 5.592], [7.839, 8.224, 11.593], [4.795, 9.663, 12.15], [4.193, 0.544, 11.604], [4.811, 8.162, 11.544], [1.43, 6.865, 7.305], [7.508, 3.067, 10.852], [1.761, 5.754, 6.154], [7.332, 6.462, 16.185], [0.717, 4.214, 10.268], [8.563, 4.352, 5.322], [3.832, 7.113, 12.295], [5.712, 1.647, 7.706], [4.298, 8.285, 9.99], [5.797, 2.002, 6.135], [7.992, 9.868, 11.896], [2.737, 7.598, 7.936], [9.898, 2.016, 5.626], [9.015, 2.96, 21.439], [10.489, 9.959, 22.823], [4.65, 1.394, 15.696], [10.49, 2.959, 22.824], [2.651, 8.209, 21.72], [7.748, 8.352, 19.604], [1.284, 4.707, 23.191], [3.764, 6.459, 21.436], [10.363, 8.787, 18.572], [6.485, 6.461, 21.242], [9.343, 1.21, 23.252], [4.092, 4.709, 23.25], [9.013, 6.462, 21.44], [8.787, 0.415, 16.493], [1.361, 3.093, 19.113], [5.109, 8.297, 16.668], [1.284, 8.21, 23.194], [10.13, 3.823, 18.83], [6.484, 9.959, 21.242], [5.852, 9.93, 19.26], [5.19, 7.858, 19.171], [3.575, 6.499, 19.009], [1.238, 2.958, 21.236], [6.533, 1.209, 23.199], [3.767, 2.959, 21.435], [9.344, 8.211, 23.252], [5.238, 2.958, 22.826], [2.465, 1.24, 19.562], [7.902, 1.21, 21.727], [4.091, 1.21, 23.249], [5.988, 6.348, 17.16], [5.131, 1.367, 19.203], [7.903, 4.71, 21.726], [7.688, 0.778, 19.546], [6.821, 6.536, 19.122], [1.492, 9.91, 19.044], [1.235, 9.958, 21.237], [10.449, 0.828, 18.495], [1.236, 6.46, 21.237], [9.345, 4.712, 23.251], [8.731, 10.09, 18.373], [7.9, 8.21, 21.729], [2.654, 4.707, 21.72], [1.684, 1.477, 14.798], [3.688, 1.335, 17.664], [3.43, 2.098, 14.236], [7.024, 7.831, 15.479], [5.235, 9.959, 22.827], [8.386, 6.32, 17.489], [1.899, 2.508, 17.284], [7.671, 4.682, 19.507], [8.842, 4.202, 17.464], [2.652, 1.21, 21.72], [10.489, 6.46, 22.823], [3.477, 6.984, 17.138], [6.533, 4.708, 23.196], [0.323, 9.616, 15.389], [5.236, 6.458, 22.826], [6.488, 2.958, 21.242], [5.963, 3.291, 19.111], [7.233, 3.024, 17.553], [4.504, 3.25, 17.658], [4.091, 8.209, 23.248], [2.518, 8.204, 19.601], [1.284, 1.21, 23.191], [4.394, 8.915, 15.029], [9.762, 2.869, 16.151], [2.457, 4.741, 19.502], [10.911, 1.019, 16.356], [3.763, 9.959, 21.436], [9.012, 9.96, 21.439], [6.532, 8.209, 23.201], [4.513, 1.733, 12.633], [6.824, 9.556, 17.557], [9.722, 3.572, 14.283], [10.742, 5.427, 16.452], [5.498, 4.168, 15.898], [2.03, 10.472, 17.209], [4.352, 9.887, 17.833], [9.746, 8.609, 13.983], [2.368, 9.082, 14.936], [7.537, 4.981, 15.512], [1.457, 7.798, 13.313], [6.79, 0.953, 15.97], [10.781, 7.109, 17.562], [2.015, 4.828, 15.712], [5.164, 5.185, 19.346], [4.766, 4.51, 10.825]]}, "run_times": ["melt and quench of 2 cells with the learned potential PET-MAD, 64 runs (160 atoms): 2,447 to 7,797 s each on 4 vCPUs (AMD EPYC, Intel Xeon).", "r²SCAN relaxation, 121 runs (160 atoms): 114 to 1,939 s each on 16 vCPUs (AMD EPYC, Intel Xeon).", "HSE06 single point, 3 runs (160 atoms): 553 to 1,151 s each on 16 vCPUs (AMD EPYC, Intel Xeon)."]}